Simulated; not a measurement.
{"formula": "Zn3(BO3)2", "space_group": "P-1", "property": "orbital make-up of the electronic states", "method": {"name": "r²SCAN, with Löwdin's projections of the states", "program": "our DFT code", "known_error": "In our tests on 61 crystals, our DFT code and VASP agreed within 0.05 eV on a centre and 1 point on a share nine times in ten, but another choice of orbitals often changes a share by 10 to 60% of itself, and typically moves a centre by 0.1 eV, or by 0.3 for an early metal's d and 0.7 for a metal's p."}, "notes": ["Our DFT code projects the states on free atoms' orbitals, made orthogonal by Löwdin's method, and our own script averages over energy, so counts and shares are approximate.", "A shell's centre is the mean energy of the middle 80% of its filled states, over all its element's atoms, and its marks are the means around their 10% and 90% points. Its count includes its share of the bonds, so a formally empty shell has one too.", "What a shell has below the lowest energy that is counted, as in the 2s bands of N, O and F, is left out, so its count can be short.", "In our tests against measurement (in arXiv:1505.05245 and arXiv:2007.11150), r²SCAN put the d states of Zn and Cd 1.6 to 3.2 eV too high.", "Energies are from the valence-band top, and states are counted down to −12 eV, or −17 for Zn 3d. A shell may have gaps between its marks, so its centre is a mean and needn't be a level. Weight in a distant band can pull a mark far out, and the centre too.", "The shares of the highest filled and the lowest empty state are means over any states that are degenerate with them. Those within 0.3 eV can differ, since a flatter band nearby can outweigh that state.", "The remaining notes are on the crystal's structure and ground state.", "The gap in r²SCAN is typically 20 to 30% too narrow, by our tests."], "caution": "Some of these results are doubtful; see the notes after them.", "structure": {"cell": {"a": 6.292, "b": 8.234, "c": 10.016, "alpha": 90.16, "beta": 90.25, "gamma": 73.27}, "sites": [["Zn", "2i", 0.0151, 0.2885, 0.4186], ["Zn", "2i", 0.1083, 0.0665, 0.1566], ["Zn", "2i", 0.2227, 0.1054, 0.6767], ["Zn", "2i", 0.2498, 0.4006, 0.076], ["Zn", "2i", 0.4389, 0.7171, 0.1782], ["Zn", "2i", 0.4806, 0.7221, 0.6605], ["B", "2i", 0.1572, 0.577, 0.326], ["B", "2i", 0.1829, 0.5867, 0.8247], ["B", "2i", 0.3391, 0.9006, 0.9164], ["B", "2i", 0.3354, 0.9324, 0.4131], ["O", "2i", 0.0031, 0.3081, 0.1156], ["O", "2i", 0.0257, 0.7162, 0.3915], ["O", "2i", 0.1691, 0.0088, 0.8442], ["O", "2i", 0.1813, 0.0631, 0.3497], ["O", "2i", 0.2199, 0.5932, 0.1966], ["O", "2i", 0.2288, 0.4225, 0.3894], ["O", "2i", 0.2401, 0.6161, 0.6965], ["O", "2i", 0.3053, 0.4478, 0.8945], ["O", "2i", 0.3296, 0.9042, 0.0535], ["O", "2i", 0.3273, 0.9138, 0.5495], ["O", "2i", 0.4903, 0.2136, 0.1488], ["O", "2i", 0.498, 0.1787, 0.6597]], "relaxed_in": "r²SCAN", "starting_structure": "a calculated one from the Materials Project"}, "values": {"filled_shells": {"Zn 3d": {"electrons_per_atom": 9.9, "centre_eV": -4.24, "lower_mark_eV": -5.7, "upper_mark_eV": -2.1}, "B 2p": {"electrons_per_atom": 1.0, "centre_eV": -4.81, "lower_mark_eV": -6.3, "upper_mark_eV": -2.3}, "O 2p": {"electrons_per_atom": 5.2, "centre_eV": -3.29, "lower_mark_eV": -6.6, "upper_mark_eV": -0.7}}, "shares_within_0.3_eV_of_the_valence_band_top_percent": {"O 2p": 85, "Zn 3d": 13, "the rest": 2}, "shares_within_0.3_eV_of_the_conduction_band_bottom_percent": {"O 2p": 5, "B 2p": 1, "the rest": 95}, "shares_of_the_highest_filled_state_percent": {"O 2p": 85, "Zn 3d": 14, "the rest": 1}, "shares_of_the_lowest_empty_state_percent": {"O 2p": 3, "the rest": 97}}, "ground_state": {"method": "r²SCAN", "program": "our DFT code", "energy_above_hull_meV_per_atom": 25, "magnetic_order": "none"}, "notes_on_the_results": {"notes": ["The rest of the states lies in shells that aren't named, such as most elements' outer s, or in no orbital, as between the atoms. At the conduction-band bottom it is so large that the named shells are a poor description. Most metals' empty p shells aren't projected on, so their neighbours' counts and shares take in part of that weight."]}, "run_times": {"this_property": ["Our DFT code, r²SCAN single point with density of states (44 atoms, 48 k-points, 378-point k-mesh for the density of states): 1.9 min on 16 vCPUs (AMD EPYC)."]}}